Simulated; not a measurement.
{"formula": "Zn5In", "space_group": "Cmmm", "property": "electric field gradients and quadrupole couplings", "method": {"name": "r²SCAN", "program": "dft", "known_error": "In our tests on 74 crystals, 83 quadrupole couplings of various elements lay typically 10% from the measured ones, and within 25% four times in five, though small ones can be far off."}, "notes": ["The gradients are for atoms at rest. Vzz is the tensor's principal value of largest size. A coupling is the size of eQVzz/h, for the isotope's tabulated quadrupole moment Q (Stone, IAEA, INDC(NDS)-0833, 2021). A site's number counts its element's sites in the structure's order.", "Spin–orbit coupling is left out, which can move the gradients at and beside In. In our tests it moved some heavy elements' by next to nothing, and Bi's in Bi₂Se₃ by over half."], "caution": "Some of these results are doubtful; see the notes after them.", "structure": {"cell": {"a": 4.016, "b": 12.024, "c": 4.038}, "sites": [["Zn", "2a", 0, 0, 0], ["Zn", "4i", 0, 0.324, 0], ["Zn", "4j", 0, 0.1753, 0.5], ["In", "2c", 0.5, 0, 0.5]], "relaxed_in": "r²SCAN", "starting_structure": "a calculated one from the Alexandria database"}, "values": {"sites": {"Zn1": {"Vzz_1e21_V_per_m2": 0.59, "asymmetry": 0.03, "isotope": "67Zn", "quadrupole_coupling_size_MHz": 1.74, "highest_NQR_line_MHz": 0.521}, "Zn2": {"Vzz_1e21_V_per_m2": null}, "Zn3": {"Vzz_1e21_V_per_m2": null}, "In": {"Vzz_1e21_V_per_m2": 0.95, "asymmetry": 0.32, "Vzz_axis": "along b", "isotope": "115In", "quadrupole_coupling_size_MHz": 17.8, "highest_NQR_line_MHz": 2.94}}}, "ground_state": {"method": "r²SCAN", "program": "dft", "energy_above_hull_meV_per_atom": 94, "magnetic_order": "none"}, "notes_on_the_results": {"notes": ["In 10²¹ V/m², Vzz comes out as +0.04 (asymmetry 1.00) at Zn2 and +0.13 (asymmetry 0.58) at Zn3. That isn't given as a value, since it changes much with the k-points.", "At In, a coarser mesh of k-points changes the gradient by 24%.", "By Löwdin's projections, In's p orbital along the axis of Vzz holds 1.13 electrons, and the two across it 1.07 each on average. These counts move charge from anions to cations, so they compare only between sites with like neighbours, and to about 0.03 electron. In our tests an imbalance of under 0.2 electron followed the gradient poorly.", "At Zn1, a coarser mesh of k-points may change the gradient by up to a quarter, or by 0.04 × 10²¹ V/m² where it is small.", "Where the asymmetry is near 1, Vzz's sign and axis say little."]}, "run_times": {"this_property": ["r²SCAN single point with electric field gradients (6 atoms, 4,200 k-points): 23 s on 16 vCPUs (Intel Xeon).", "r²SCAN single point with electric field gradients (6 atoms, 1,920 k-points): 66 s on 4 vCPUs (Intel Xeon).", "r²SCAN single point (6 atoms, 864 k-points): 49 s on 4 vCPUs (Intel Xeon).", "Together these used 14 vCPU-minutes."]}}